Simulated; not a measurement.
{"formula": "Ba2SrZn2P4", "space_group": "C2/m", "property": "orbital make-up of the electronic states", "method": {"name": "r²SCAN+rVV10, with Löwdin's projections of the states", "program": "our DFT code", "known_error": "In our tests on 61 crystals, our DFT code and VASP agreed within 0.05 eV on a centre and 1 point on a share nine times in ten, but another choice of orbitals often changes a share by 10 to 60% of itself, and typically moves a centre by 0.1 eV, or by 0.3 for an early metal's d and 0.7 for a metal's p."}, "notes": ["Our DFT code projects the states on free atoms' orbitals, made orthogonal by Löwdin's method, and our own script averages over energy, so counts and shares are approximate.", "A shell's centre is the mean energy of the middle 80% of its filled states, over all its element's atoms, and its marks are the means around their 10% and 90% points. Its count includes its share of the bonds, so a formally empty shell has one too.", "In our tests against measurement (in arXiv:1505.05245 and arXiv:2007.11150), r²SCAN put the d states of Zn and Cd 1.6 to 3.2 eV too high.", "Energies are from the valence-band top, and states are counted down to −17 eV. A shell may have gaps between its marks, so its centre is a mean and needn't be a level. Weight in a distant band can pull a mark far out, and the centre too.", "The shares of the highest filled and the lowest empty state are means over any states that are degenerate with them. Those within 0.3 eV can differ, since a flatter band nearby can outweigh that state.", "The rest of the states lies in shells that aren't named, such as most elements' outer s, or in no orbital, as between the atoms. Most metals' empty p shells aren't projected on, so their neighbours' counts and shares take in part of that weight.", "The empty d shells of Ba and Sr are projected on for the shares, and not for the counts.", "The d shells of Ba and Sr are wide enough to take in part of the neighbours' states, so their weight in the filled states can be too high.", "These states are calculated without spin–orbit coupling, which would split Ba 5p."], "caution": "The crystal's structure or ground state is in some doubt; see the notes after the results.", "values": {"filled_shells": {"Ba 5p": {"electrons_per_atom": 6.0, "centre_eV": -13.47, "lower_mark_eV": -13.9, "upper_mark_eV": -12.1}, "Zn 3d": {"electrons_per_atom": 10.0, "centre_eV": -7.44, "lower_mark_eV": -7.7, "upper_mark_eV": -7.2}, "P 3p": {"electrons_per_atom": 4.6, "centre_eV": -2.6, "lower_mark_eV": -5.8, "upper_mark_eV": -1.0}}, "shares_within_0.3_eV_of_the_valence_band_top_percent": {"P 3p": 83, "Ba 5d": 9, "Sr 4d": 3, "Zn 3d": 1, "the rest": 3}, "shares_within_0.3_eV_of_the_conduction_band_bottom_percent": {"Sr 4d": 42, "P 3p": 28, "Ba 5d": 8, "the rest": 22}, "shares_of_the_highest_filled_state_percent": {"P 3p": 90, "Ba 5d": 6, "Zn 3d": 1, "the rest": 3}, "shares_of_the_lowest_empty_state_percent": {"Sr 4d": 45, "P 3p": 23, "Ba 5d": 10, "Zn 3d": 1, "the rest": 21}}, "structure": {"cell": {"a": 16.114, "b": 4.354, "c": 6.77, "beta": 112.12}, "sites": [["Ba", "4i", 0.1451, 0, 0.5799], ["Sr", "2a", 0, 0, 0], ["Zn", "4i", 0.3314, 0, 0.0373], ["P", "4i", 0.2023, 0, 0.1554], ["P", "4i", 0.4882, 0, 0.3244]], "relaxed_in": "r²SCAN+rVV10", "starting_structure": "a calculated one, made by putting other elements into a structure from the Materials Project or the Crystallography Open Database and relaxing it with the learned potential PET-OMat"}, "ground_state": {"method": "r²SCAN+rVV10", "program": "our DFT code", "energy_above_hull_meV_per_atom": 2, "magnetic_order": "none"}, "notes_on_the_results": {"notes": ["The highest energy at which Ba 5p holds most of the states is −13.18 eV, and the next band begins 1.20 eV above that.", "The remaining notes are on the crystal's structure and ground state.", "In r²SCAN+rVV10, a gap as narrow as this crystal's is often half the real one, or less."]}, "run_times": {"this_property": ["Our DFT code, r²SCAN+rVV10 single point with density of states, 2 runs (9 atoms, 486 k-points, 1,521-point k-mesh for the density of states): 46 to 52 s each on 16 vCPUs (AMD EPYC).", "Of these, the runs added for the analysis of the shells (methods run: r²SCAN+rVV10) used 12 vCPU-minutes.", "Of these, the runs added for the analysis of the band edges (methods run: r²SCAN+rVV10) used 14 vCPU-minutes.", "A calculation may also rest on runs that weren't added for it."]}}